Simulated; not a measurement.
{"material": "amorphous Sn₆₃In₁₉Al₁₈ oxide", "family": "amorphous oxide semiconductors", "design": {"base": "Sn", "second": "Al", "second_percent": 18, "third": "In", "third_percent": 19, "fourth": null, "fourth_percent": 0}, "nominal_atomic_percent": {"Al": 6.39, "In": 6.75, "O": 64.48, "Sn": 22.38}, "method": "One cell of this glass, which learned potentials quenched from the melt and DFT then relaxed. One cell's values scatter about the glass's. Springs kept the hot anions from pairing. So fast a quench leaves more disorder than a real glass has, and the composition may really crystallise or unmix. VASP then calculated the cells in r²SCAN+rVV10 at one k-point, without spin. A cell counts as relaxed if no force is over 0.15 eV/Å. A learned potential proposes how the ions follow a strain or a field, and directions in which it slides are pinned. That can leave one cell's modulus a fifth too high. The moduli are Voigt's averages, an upper bound. Neighbours are counted within 1.32 times the cation's usual distance to its three nearest anions, and their means are over the cations. The mean bond length averages each kind of bond's median. The formation energy is from the elements' crystals and molecules, whose runs had their own cutoff and k-meshes, with no correction. The electrons' responses are plain r²SCAN's. ε∞ is from our DFT code, by perturbation theory on a 3×3×3 mesh, with the cells as VASP had relaxed them. The ions' part of κ is VASP's, with Born charges from a finite field at one k-point. The spectrum is VASP's, of independent electrons on a 3×3×3 mesh, with the empty bands raised by HSE06's shift. Tauc's line is fitted where α is 30,000 to 200,000 per cm, and no gap is given where it ends well below the cells' lowest transitions. The index is at 633 nm, from our DFT code's ε∞, with that spectrum's dispersion.", "check_against_measurements": {"summary": "Against measurements on dense films and bulk glasses of oxides and oxynitrides, this method's mean error, and its root-mean-square error in a change, were: density 1% low and 5% (45 cases); Young's modulus 18% low and 21% (29 cases); index 1% high and 3% (34 cases); dielectric constant κ 3% low and 37% (76 cases); Tauc gap 13% low and 23% (31 cases, and 1 with no value). Over amorphous materials of all sorts, they were 1% high and 2% for 50 bond lengths, and 1% high and 13% for 53 coordination numbers. No formation energy or thermal conductivity was compared. Those cases had ε∞ from VASP's finite field at one k-point, so the index and κ with our DFT code's ε∞ haven't been compared with measurements.", "properties": {"density": {"bar": "met", "least_change_taken_as_resolved": "12%"}, "Young's modulus": {"bar": "missed, with an error in a change of 21% (23% among films), against a bar of 11% and 64% for predicting no change", "least_change_taken_as_resolved": "26%"}, "refractive index": {"bar": "missed, with an error in a change of 4.1% among films, against a bar of 3.5% and 19% for predicting no change", "least_change_taken_as_resolved": "7%"}, "dielectric constant κ": {"bar": "missed, with an error in a change of 37% (45% among films), against a bar of 15% and 90% for predicting no change", "least_change_taken_as_resolved": "57%"}, "mean bond length": {"bar": "missed, with an error in a change of 2.7% among films, against a bar of 2% and 22% for predicting no change", "least_change_taken_as_resolved": "4%"}, "mean coordination number": {"bar": "missed, with an error in a change of 13% (15% among films), against a bar of 10% and 69% for predicting no change", "least_change_taken_as_resolved": "17%"}}}, "atoms_in_the_cell": {"Al": 5, "In": 7, "O": 62, "Sn": 22}, "density_g_per_cm3": 6.218, "youngs_modulus_gpa": 128.57, "mean_coordination": 5.706, "mean_bond_length_angstrom": 2.059, "formation_energy_ev_per_atom": -1.946, "static_dielectric_constant": 13.302, "refractive_index": 2.064, "bulk_modulus_gpa": 107.3, "shear_modulus_gpa": 49.439, "electronic_dielectric_constant": 4.072, "hse06_gap_between_levels_at_gamma_ev": 2.327, "failures": [], "structure_from_the_learned_potential": {"cubic_cell_side_angstrom": 10.692, "positions_angstrom": {"Al": [[10.277, 0.404, 6.202], [1.919, 3.479, 9.167], [3.431, 8.843, 7.308], [6.25, 9.755, 4.255], [7.351, 3.737, 2.223]], "In": [[8.904, 7.793, 5.572], [2.73, 10.051, 4.375], [6.89, 5.422, 7.064], [3.839, 7.42, 2.911], [6.866, 0.787, 0.05], [0.119, 1.083, 3.309], [0.663, 7.878, 2.815]], "O": [[0.101, 5.348, 2.458], [7.855, 6.659, 0.18], [9.114, 1.677, 6.662], [3.495, 2.985, 1.57], [0.914, 3.22, 3.593], [6.233, 0.855, 3.808], [4.646, 9.205, 3.884], [0.07, 3.197, 8.887], [8.898, 8.951, 9.11], [2.005, 1.689, 9.877], [2.894, 9.542, 8.866], [2.177, 7.176, 1.528], [3.624, 2.821, 4.748], [1.011, 1.149, 5.311], [2.92, 9.683, 1.1], [10.504, 6.809, 4.555], [0.909, 9.847, 3.387], [10.178, 5.886, 9.794], [1.8, 5.129, 8.317], [6.824, 10.347, 5.848], [5.958, 4.74, 0.871], [5.696, 7.287, 1.932], [4.955, 4.717, 6.708], [8.931, 3.664, 1.014], [3.442, 10.48, 6.321], [8.414, 4.265, 7.857], [8.007, 5.759, 5.105], [9.693, 7.656, 1.597], [5.866, 3.844, 3.627], [3.372, 5.28, 3.016], [3.664, 3.973, 9.531], [7.476, 8.42, 4.033], [8.496, 3.098, 3.746], [1.591, 8.706, 6.732], [7.961, 10.25, 1.258], [6.589, 2.638, 9.566], [2.368, 5.048, 5.5], [7.545, 7.41, 7.1], [0.618, 8.426, 9.957], [10.523, 6.839, 7.181], [10.577, 4.219, 5.961], [9.278, 0.422, 4.484], [8.919, 1.427, 9.859], [2.123, 2.669, 7.426], [3.391, 7.076, 7.034], [6.418, 8.579, 10.153], [6.58, 2.253, 6.558], [3.845, 6.901, 10.02], [5.192, 9.138, 7.505], [4.695, 1.146, 0.253], [1.185, 3.924, 0.323], [0.504, 0.19, 7.822], [5.809, 5.866, 8.83], [8.113, 5.398, 2.589], [5.177, 6.521, 4.551], [4.276, 1.418, 8.287], [9.631, 9.439, 6.513], [6.96, 0.243, 8.519], [2.319, 7.801, 4.306], [6.409, 2.334, 1.626], [0.646, 1.328, 1.35], [3.26, 0.869, 2.953]], "Sn": [[10.334, 2.503, 0.043], [1.653, 3.093, 5.548], [5.052, 3.163, 0.011], [7.762, 1.593, 5.03], [8.431, 8.604, 0.347], [1.564, 6.845, 5.94], [4.817, 2.144, 3.088], [1.914, 4.32, 2.123], [9.68, 4.783, 4.198], [0.051, 8.865, 8.137], [7.018, 8.904, 8.256], [3.844, 5.587, 8.291], [2.483, 8.298, 10.501], [2.774, 0.937, 0.935], [5.438, 0.518, 7.067], [6.825, 6.609, 3.502], [5.84, 6.607, 0.008], [9.476, 5.665, 0.879], [4.323, 4.722, 4.794], [10.354, 4.995, 8.058], [2.419, 0.753, 8.086], [8.006, 2.259, 8.219]]}}, "structure_relaxed_by_dft": {"cubic_cell_side_angstrom": 10.665, "positions_angstrom": {"Al": [[10.251, 0.41, 6.195], [1.907, 3.471, 9.152], [3.424, 8.823, 7.293], [6.237, 9.736, 4.249], [7.311, 3.744, 2.187]], "In": [[8.871, 7.794, 5.547], [2.708, 10.03, 4.376], [6.87, 5.403, 7.034], [3.834, 7.422, 2.89], [6.841, 0.767, 0.059], [0.113, 1.08, 3.298], [0.656, 7.858, 2.806]], "O": [[0.101, 5.326, 2.455], [7.843, 6.636, 0.158], [9.098, 1.69, 6.648], [3.488, 2.983, 1.566], [0.937, 3.192, 3.565], [6.208, 0.861, 3.825], [4.633, 9.196, 3.864], [0.058, 3.185, 8.863], [8.878, 8.931, 9.083], [2.001, 1.684, 9.857], [2.869, 9.508, 8.852], [2.159, 7.114, 1.513], [3.629, 2.805, 4.738], [1.017, 1.132, 5.301], [2.902, 9.63, 1.116], [10.471, 6.799, 4.541], [0.895, 9.823, 3.369], [10.17, 5.888, 9.761], [1.792, 5.113, 8.288], [6.815, 10.305, 5.847], [5.958, 4.712, 0.871], [5.687, 7.268, 1.915], [4.932, 4.694, 6.689], [8.902, 3.652, 0.998], [3.441, 10.469, 6.312], [8.393, 4.256, 7.836], [7.984, 5.741, 5.092], [9.664, 7.633, 1.598], [5.863, 3.844, 3.618], [3.383, 5.275, 3.001], [3.644, 3.966, 9.517], [7.459, 8.407, 4.007], [8.478, 3.097, 3.733], [1.594, 8.704, 6.698], [7.929, 10.21, 1.285], [6.577, 2.646, 9.55], [2.364, 5.037, 5.472], [7.517, 7.392, 7.075], [0.597, 8.433, 9.952], [10.5, 6.834, 7.163], [10.554, 4.207, 5.937], [9.249, 0.421, 4.477], [8.895, 1.397, 9.844], [2.122, 2.664, 7.408], [3.375, 7.058, 7.023], [6.399, 8.56, 10.122], [6.559, 2.265, 6.539], [3.842, 6.878, 9.986], [5.173, 9.12, 7.503], [4.679, 1.114, 0.268], [1.176, 3.913, 0.319], [0.496, 0.197, 7.816], [5.802, 5.825, 8.806], [8.093, 5.387, 2.572], [5.168, 6.519, 4.554], [4.275, 1.408, 8.299], [9.605, 9.424, 6.498], [6.951, 0.256, 8.493], [2.316, 7.782, 4.286], [6.392, 2.312, 1.632], [0.634, 1.298, 1.335], [3.235, 0.867, 2.95]], "Sn": [[10.303, 2.484, 0.043], [1.657, 3.079, 5.527], [5.029, 3.14, 0.008], [7.749, 1.611, 5.018], [8.416, 8.584, 0.345], [1.554, 6.832, 5.914], [4.803, 2.137, 3.079], [1.916, 4.326, 2.109], [9.65, 4.775, 4.184], [0.057, 8.845, 8.114], [7.006, 8.893, 8.225], [3.833, 5.565, 8.267], [2.464, 8.253, 10.478], [2.759, 0.914, 0.94], [5.425, 0.527, 7.051], [6.806, 6.592, 3.488], [5.837, 6.58, 10.662], [9.457, 5.65, 0.867], [4.319, 4.714, 4.776], [10.324, 4.987, 8.028], [2.414, 0.755, 8.067], [7.992, 2.253, 8.209]]}}, "run_times": ["r²SCAN response to a field in our DFT code, 4 runs (96 to 104 atoms): 25 to 34 s each on one H100."]}